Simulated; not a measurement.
{"formula": "Ca2MnCr2O8·2H2O", "space_group": "P-1", "property": "band gap", "method": {"name": "HSE06, without phonons or spin–orbit coupling", "program": "dft", "known_error": "In our tests on 44 magnetic insulators of 3d metals, HSE06 missed the measured gap, mostly an edge of absorption, by 0.7 eV on average, and was usually too wide."}, "notes": ["Whether the gap is direct is judged in the zone of the magnetic cell, which is twice as large as the crystal's primitive cell and folds its bands.", "The remaining notes are on the crystal's structure and ground state.", "r²SCAN+U can choose the wrong magnetic order, or give one to a crystal that really has none."], "values": {"band_gap_eV": 2.32, "gap_type": "indirect, but nearly direct", "least_direct_gap_eV": 2.35, "sizes_of_the_largest_moments_within_atomic_spheres_μB": {"Mn": 4.2, "Cr": 0.78}}, "structure": {"cell": {"a": 5.649, "b": 5.862, "c": 6.69, "alpha": 89.6, "beta": 76.46, "gamma": 71.2}, "sites": [["Ca", "2i", 0.3274, 0.4083, 0.7723], ["Mn", "1a", 0, 0, 0], ["Cr", "2i", 0.3481, 0.2443, 0.2371], ["O", "2i", 0.0727, 0.1579, 0.7014], ["O", "2i", 0.1049, 0.2963, 0.1088], ["O", "2i", 0.3001, 0.4748, 0.4102], ["O", "2i", 0.3782, 0.9791, 0.3396], ["O", "2i", 0.3808, 0.7511, 0.9412], ["H", "2i", 0.0785, 0.73, 0.3389], ["H", "2i", 0.1888, 0.0648, 0.5707]], "relaxed_in": "r²SCAN+U (U = 1.7 eV on Mn and 1 eV on Cr)", "starting_structure": "a calculated one from the Open Quantum Materials Database"}, "ground_state": {"method": "r²SCAN+U", "program": "dft", "energy_above_hull_meV_per_atom": 77, "band_gap_eV": 0.79, "magnetic_order": "antiferromagnetic"}, "run_times": {"this_property": ["HSE06 single point with band energies (38 atoms, 24 k-points, bands at 7 k-points, spin-polarised): 68 s on 16 vCPUs (AMD EPYC)."]}}